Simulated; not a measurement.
{"defect": "Sn in place of Si", "place": "1.1 Å into the amorphous SiO₂ from interface 1, strained Si₀.₇₅Ge₀.₂₅(001) under SiO₂", "stack": "SiO₂ on strained Si₀.₇₅Ge₀.₂₅(001)", "series": ["an impurity on one Si site of amorphous SiO₂ (at atom Si131) in a stack of SiO₂ on strained Si₀.₇₅Ge₀.₂₅(001), by its element"], "model": "The clean cell has 208 atoms and is 10.9 × 10.9 Å in the plane. It repeats 18 Å of Si₀.₇₅Ge₀.₂₅ and 12 Å of amorphous SiO₂, with no vacuum. In the plane the Si₀.₇₅Ge₀.₂₅ has r²SCAN's lattice constant of Si (a = 5.444 Å). The alloy is ordered, but its atoms that bond to the film's anions are all Si, and so are those that bear H. Its band edges are those of a 16-atom cell of another order, which in r²SCAN lay within 0.06 eV (about 10% of the gap) of the mean of six random 64-atom ones. The film is one small, fully bonded network of about 2.2 g/cm³, which stands in for the glass. The channel's atoms with one, two and three bonds to O number 2, 5 and 2 at interface 1, and 2, 5 and 0 at interface 2. The cell has the bonds of a model of SiO₂ on Si(001). That is one of 48 networks that were annealed by switching bonds under a model of springs, with six H atoms on chosen sorts of site. The learned potential PET-MAD relaxed the lowest, and r²SCAN chose among eight for a low energy, a clean gap, a small field in the channel and a usual density. The cell was aged until 47 anneals and pushes with PET-MAD proposed nothing that r²SCAN put 0.01 eV lower. r²SCAN then relaxed its atoms and its period. A real interface has many local structures, and this is only one. The disorder of so small a cell leaves a built-in field of about 0.5 V/nm in the film, in HSE06, which shifts its levels with depth. The alloy's order has two planes of pure Si and two of half Ge in turn, which a trend with depth will follow. The three planes beside interface 2 have no Ge.", "method": "Plane-wave PAW DFT in our DFT code, with waves that fade out about a cutoff of 510 eV and end at 561, the one k-point (¼, ¼, ¼) and 0.01 eV of Gaussian smearing. The meta-GGA r²SCAN and the screened hybrid HSE06 each relaxed all the atoms, at a fixed lattice. The learned potential PET-MAD, which knows no charge, relaxed 46 starts near this site and proposed 16 forms. Rough neutral single points, and then the relaxed states' orbitals, suggested which charges could be stable with the Fermi level between about -1.6 and 2.5 eV on HSE06's scale below. No charge past ±4 was tried, nor past ±2 in a cell that differs from the clean one only by an O atom or an added H. r²SCAN relaxed the likeliest forms, and some that were built by rule, with the charge 0, −1 or −2. In each charge that it held, it also relaxed any new form among the lowest two that another learned potential found from those forms and 32 or more distortions. That search had two rounds, whose starts and forms are counted together, repeats included. The second had more and other distortions, and handed up to twice as many forms to r²SCAN. HSE06 relaxed the lowest of them and further starts, with the charge 0, −1 or −2. Each charge's lowest state was then solved again, in every functional, with a free spin and a search for lower electronic states. A charge counts only if it stays at the defect. Its periodic images are removed by this study's own solution of Komsa and Pasquarello's model, with a Gaussian charge and a fitted dipole between layers of calculated permittivity, lined up at the far atoms. As a check, HSE06 relaxed each state again in a cell of twice the area, without that search. A layer's band edges are calculated apart, in the same functional on a k-mesh, and lined up by the potential at its inner atoms. They are the bulk material's, and lack a thin layer's confinement, though a monolayer's are those of the lone sheet. A crystal's have r²SCAN's shift from spin–orbit coupling, which nothing else has, and a glass's lie in the tails of its bands. No energy has vibrations or temperature.", "known_errors": "Against 10 measured levels of dangling bonds at Si and SiC under SiO₂, HSE06 was 0.58 eV off on average (28% of the gap). That failed our check, as it did no better between like cases than predicting no change. On Si its +1/0 levels were on average 0.31 eV too low (28%), and its 0/−1 levels 0.13 eV too high (12%). On SiC those of a C adatom over a second-layer C, which may not be the measured centre, were 2.01 eV too high (62%). Against 46 measured levels of main-group defects in bulk crystals, placed in the middle of such stacks' channels, HSE06 gave a value for 43, and was 0.13 eV off on average (7% of the gap). That missed our marks, but beat predicting no change between like cases. Against 24 measured levels of transition metals placed likewise, HSE06 was 0.18 eV off on average (13% of the gap). That passed our check. Against 9 measured levels in insulators, which are less surely assigned, HSE06 gave a value for 7, and was 0.54 eV off on average (8% of the insulator's calculated gap), mostly too low. That missed our marks, but beat predicting no change between like cases. Against 36 measured valence offsets at insulators, HSE06 was 0.73 eV off on average (36% of their size), mostly too low. That missed our marks, but beat predicting no change between like cases. HSE06's isotropic hyperfine couplings were a median of 22% from 9 measured ones. That missed our marks, but beat predicting no change between like cases. A 4×4 k-mesh moved r²SCAN's formation energies of seven defects by up to 0.03 eV (about 1%) in a stack on Si that is 12 Å wide, and a Si vacancy's by 0.18 eV (about 5%) in one of 11 Å. The search for forms had one round unless the method says two, and it can miss a lower one, above all in a glass. After one round, a harder search put some charge over 0.1 eV lower in r²SCAN in 18 of 70 random defects, by 0.55 eV on average (19% of those formation energies) and up to 1.3. After two, a third round did so in 8 of 50 others, by 0.47 eV on average (23% of those formation energies) and up to 1.0. A state with fewer than two unpaired electrons had our DFT code's light search for lower electronic states, and its standard one lowered none of 180 such states. In 139 defects, VASP's r²SCAN levels on the same structures differed by 0.02 eV on average (0.8% of the first layer's HSE06 gap).", "notes": ["The defect may have further levels in its own layer's wider gap, since a charge whose orbital lies in the bands of Si₀.₇₅Ge₀.₂₅ can't be kept on it here.", "At a level outside the gap of Si₀.₇₅Ge₀.₂₅, one of the two charges would in time give its carrier to those bands. It stays at the defect here, since this thin cell's gap is wider or its own atoms hold it."], "conventions": "Edges, levels and orbitals count from each functional's own valence edge of Si₀.₇₅Ge₀.₂₅, where that layer comes nearest to the defect. A formation energy has the Fermi level there, and exchanges atoms with grey Sn and Si. A solid element has its r²SCAN structure, a dense k-mesh, and no spin unless it's Cr, Mn, Fe, Co or Ni. A hybrid's energy for a metal is a doubtful zero, as the program often warned there of an unstable state, and its search lowered Co and Ni by 0.1 to 0.3 eV an atom. Atoms keep their numbers in the clean stack. The near atoms' places count from the defect's centre, with z across the layers. Each is at its periodic image nearest that, so a bond may cross the cell's edge. An IAO charge is an atom's charge in our DFT code's intrinsic atomic orbitals. A distortion includes any shift of whole layers against each other, which so small a cell can exaggerate.", "the_site_in_the_clean_stack_in_HSE06": {"atoms": [{"atom": "Si131", "bonds_angstrom": ["O 1.610", "O 1.615", "O 1.623", "O 1.629"], "bond_angles_degrees": [106.8, 107.3, 109.0, 110.2, 111.5, 112.0], "iao_charge": 1.83}]}, "band_edges_eV": {"HSE06": {"Si₀.₇₅Ge₀.₂₅": {"valence": 0.0, "conduction": 0.91}, "amorphous SiO₂": {"valence": -3.81, "conduction": 3.66}}, "HISS": {"Si₀.₇₅Ge₀.₂₅": {"valence": 0.0, "conduction": 1.17}, "amorphous SiO₂": {"valence": -4.33, "conduction": 4.21}}, "TASK": {"Si₀.₇₅Ge₀.₂₅": {"valence": 0.0, "conduction": 0.84}, "amorphous SiO₂": {"valence": -3.63, "conduction": 4.86}}, "r²SCAN": {"Si₀.₇₅Ge₀.₂₅": {"valence": 0.0, "conduction": 0.57}, "amorphous SiO₂": {"valence": -3.21, "conduction": 3.15}}, "G₀W₀ from HSE06, in the bulk crystal, on HSE06's scale, with no like correction to the defect's levels": {"known_error": "G₀W₀'s edges aren't shown to be better than the hybrids'. It has no vertex terms or vibrations, its gap of Si is 1.41 eV, or 26% over the 1.12 measured at room temperature, and a start from r²SCAN made seven crystals' gaps 6 to 15% narrower.", "Si₀.₇₅Ge₀.₂₅": {"valence": -0.55, "conduction": 0.63}}}, "lowest held charges as the Fermi level rises through the gap of Si₀.₇₅Ge₀.₂₅": {"HSE06": ["0"], "HISS": ["0"], "TASK": ["0"], "r²SCAN": ["0"]}, "charge_transition_levels": [{"charges": "0/−1", "eV": {"HSE06": 1.86, "HISS": 2.15, "TASK": 1.53, "r²SCAN": 1.5}, "against Si₀.₇₅Ge₀.₂₅": {"over the conduction edge": ["HSE06", "HISS", "TASK", "r²SCAN"]}, "in_HSE06": {"both_charges_can_be_the_lowest": false, "mass_weighted_distortion_angstrom_root_u": 14.2, "note": "The two charges differ in their bonds, so the distortion and any relaxation energy include that rebonding, which may have a barrier.", "from the edges of Si₀.₇₅Ge₀.₂₅, eV": {"over_valence": 1.86, "under_conduction": -0.94}, "from the edges of amorphous SiO₂, eV": {"over_valence": 5.67, "under_conduction": 1.8}, "at the fixed atoms of charge −1": {"vertical_level_eV": -0.17, "relaxation_energy_eV": 2.02}, "eV in a cell of twice the area": 1.85}}, {"charges": "0/−2", "eV": {"HSE06": 1.24, "HISS": 1.58, "TASK": 0.99, "r²SCAN": 0.92}, "against Si₀.₇₅Ge₀.₂₅": {"over the conduction edge": ["HSE06", "HISS", "TASK", "r²SCAN"]}, "in_HSE06": {"both_charges_can_be_the_lowest": true, "mass_weighted_distortion_angstrom_root_u": 15.9, "note": "The two charges differ in their bonds, so the distortion and any relaxation energy include that rebonding, which may have a barrier.", "from the edges of Si₀.₇₅Ge₀.₂₅, eV": {"over_valence": 1.24, "under_conduction": -0.33}, "from the edges of amorphous SiO₂, eV": {"over_valence": 5.05, "under_conduction": 2.42}, "eV in a cell of twice the area": 1.3}}, {"charges": "−1/−2", "eV": {"HSE06": 0.62, "HISS": 1.0, "TASK": 0.44, "r²SCAN": 0.34}, "against Si₀.₇₅Ge₀.₂₅": {"in the gap": ["HSE06", "HISS", "TASK", "r²SCAN"]}, "in_HSE06": {"both_charges_can_be_the_lowest": false, "mass_weighted_distortion_angstrom_root_u": 12.2, "that without the shift of the whole Si₀.₇₅Ge₀.₂₅ against the rest": 10.6, "note": "The two charges differ in their bonds, so the distortion and any relaxation energy include that rebonding, which may have a barrier.", "from the edges of Si₀.₇₅Ge₀.₂₅, eV": {"over_valence": 0.62, "under_conduction": 0.29}, "from the edges of amorphous SiO₂, eV": {"over_valence": 4.44, "under_conduction": 3.04}, "at the fixed atoms of charge −2": {"vertical_level_eV": 0.29, "relaxation_energy_eV": 0.33}, "eV in a cell of twice the area": 0.75}}], "U = E(q+1) + E(q−1) − 2E(q), in eV, by q": {"−1": {"HSE06": -1.23, "HISS": -1.15, "TASK": -1.09, "r²SCAN": -1.16}}, "charge_states": [{"charge": "0", "formation_energy_eV": {"HSE06": 4.24, "HISS": 4.52, "r²SCAN": 4.11}, "in_HSE06": {"net_spin_moment_mu_B": 0, "atoms": [{"atom": "Sn209", "bonds_angstrom": {"O204": 1.956, "O190": 1.958, "O191": 1.983, "Si104": 2.66}, "bond_angles_degrees": [92.7, 98.5, 105.4, 107.8, 114.3, 131.1], "iao_charge": 1.36}, {"atom": "Si89", "bonds_angstrom": {"O107": 1.621, "O196": 1.638, "Si83": 2.284, "Si86": 2.329}, "bond_angles_degrees": [100.0, 101.7, 107.1, 110.9, 116.7, 118.9], "iao_charge": 1.01, "iao_charge_in_the_clean_stack": 0.47}, {"atom": "Si104", "bonds_angstrom": {"O196": 1.605, "O144": 1.626, "Si96": 2.284, "Sn209": 2.66}, "bond_angles_degrees": [90.6, 104.4, 110.9, 112.0, 114.9, 121.5], "iao_charge": 1.02, "iao_charge_in_the_clean_stack": 1.03}], "new_bonds_angstrom": {"Si89–O196": 1.64, "Si104–Sn209": 2.66, "O190–Sn209": 1.96, "O191–Sn209": 1.98, "O204–Sn209": 1.96}, "broken_bonds_angstrom": {"Si89–Si104": 2.99}, "largest_move_of_a_host_atom_angstrom": {"within 5 Å": 2.06, "beyond": 0.29}, "included_correction_for_periodic_images_eV": 0.0, "near_atoms_angstrom": {"Sn209": [0.0, 0.0, 0.0], "O204": [0.77, 0.38, 1.76], "O190": [1.73, -0.56, -0.74], "O191": [-0.84, -1.79, 0.17], "Si104": [-1.17, 1.6, -1.78], "O196": [0.27, 2.05, -2.33], "Si125": [-2.41, -2.07, 0.35], "Si134": [0.61, 1.67, 2.68], "Si99": [2.36, -1.33, -1.98], "O179": [-0.99, 1.93, 2.87], "O201": [-2.72, -1.71, 1.92], "O144": [-2.07, 2.86, -1.32], "O192": [1.24, 3.03, 2.04], "Ge103": [-3.5, -0.87, -1.52], "Si96": [-2.19, 0.17, -3.24], "H109": [-0.76, -3.98, -0.71], "Ge91": [0.74, -2.55, -3.23], "Si89": [0.79, 2.9, -3.64], "O107": [1.69, 4.03, -2.9], "Si83": [2.1, 1.49, -4.87], "Si86": [-0.74, 4.2, -4.82]}}, "change of HSE06's formation energy in a cell of twice the area, eV": 0.01, "higher_forms_without_the_electronic_search": {"r²SCAN": [{"eV_higher": 0.38, "net_spin_moment_mu_B": 0, "new_bonds_angstrom": {"Si92–O190": 1.66, "Si99–Sn209": 2.59, "O191–Sn209": 1.98, "O196–Sn209": 2.0, "O204–Sn209": 1.95}, "broken_bonds_angstrom": {"Si92–Si99": 3.05}}, {"eV_higher": 0.61, "net_spin_moment_mu_B": 0, "new_bonds_angstrom": {"Ge103–O191": 1.84, "Si125–Sn209": 2.69, "O190–Sn209": 1.96, "O196–Sn209": 2.01, "O204–Sn209": 1.97}, "broken_bonds_angstrom": {"Ge103–Si125": 3.35}}, {"eV_higher": 1.74, "net_spin_moment_mu_B": 0, "new_bonds_angstrom": {"Si92–O190": 1.63, "Si99–O191": 1.58, "O191–Sn209": 2.09, "O196–Sn209": 2.11, "O204–Sn209": 2.05}, "broken_bonds_angstrom": {"Si92–Si99": 3.07, "Si125–O191": 4.17}}]}}, {"charge": "−1", "formation_energy_eV": {"HSE06": 6.1, "HISS": 6.67, "r²SCAN": 5.61}, "in_HSE06": {"net_spin_moment_mu_B": 1, "atoms": [{"atom": "Sn209", "bonds_angstrom": {"O190": 1.973, "O196": 2.004, "O204": 2.047, "O191": 2.096}, "bond_angles_degrees": [90.7, 94.3, 94.4, 96.2, 99.0, 163.5], "iao_charge": 1.4}], "new_bonds_angstrom": {"O190–Sn209": 1.97, "O191–Sn209": 2.1, "O196–Sn209": 2.0, "O204–Sn209": 2.05}, "largest_move_of_a_host_atom_angstrom": {"within 5 Å": 1.07, "beyond": 0.5}, "hirshfeld_spins": {"Sn209": 0.51, "O191": 0.15, "O204": 0.15}, "hyperfine_couplings_MHz": [{"atom": "Sn209", "isotope": "Sn-119", "isotropic": -15699.7, "principal_values": [-16083.7, -15541.8, -15473.7]}, {"atom": "O204", "isotope": "O-17", "isotropic": -121.1, "principal_values": [-172.0, -95.9, -95.5]}, {"atom": "O191", "isotope": "O-17", "isotropic": -113.6, "principal_values": [-165.9, -87.6, -87.4]}, {"atom": "O196", "isotope": "O-17", "isotropic": -55.1, "principal_values": [-64.0, -50.8, -50.6]}], "localised_orbitals": [{"eV": 0.18, "spin": "up", "filling": 1.0, "share_on_the_near_atoms": 0.89, "largest_shares": {"Sn209": 0.43, "O204": 0.15, "O191": 0.14}}], "included_correction_for_periodic_images_eV": 0.09, "near_atoms_angstrom": {"Sn209": [0.31, -0.3, 0.57], "O196": [-0.42, 1.15, -0.6], "O190": [1.85, -0.68, -0.61], "O191": [-0.84, -1.91, -0.15], "O204": [1.46, 0.91, 1.74], "Si104": [-1.0, 1.78, -1.94], "Si125": [-2.37, -2.1, 0.21], "Si99": [2.35, -1.39, -1.93], "O179": [-0.75, 2.03, 2.74], "Si134": [0.9, 1.98, 2.75], "O201": [-2.56, -1.78, 1.83], "Si96": [-2.12, 0.23, -3.24], "Ge103": [-3.47, -0.81, -1.56], "O144": [-2.07, 2.96, -1.51], "Ge91": [0.69, -2.58, -3.19], "H109": [-0.8, -4.16, -0.73], "O192": [1.38, 3.49, 2.37]}}, "change of HSE06's formation energy in a cell of twice the area, eV": 0.01, "higher_forms_without_the_electronic_search": {"HSE06": [{"eV_higher": 0.1, "net_spin_moment_mu_B": 1, "new_bonds_angstrom": {"Si102–O191": 1.67, "O190–Sn209": 2.01, "O196–Sn209": 2.04, "O204–Sn209": 2.02}, "broken_bonds_angstrom": {"Ge91–Si102": 3.19}}], "r²SCAN": [{"eV_higher": 0.07, "net_spin_moment_mu_B": 1, "new_bonds_angstrom": {"Si102–O191": 1.67, "O190–Sn209": 2.02, "O196–Sn209": 2.05, "O204–Sn209": 2.03}, "broken_bonds_angstrom": {"Ge91–Si102": 3.13}}]}}, {"charge": "−2", "formation_energy_eV": {"HSE06": 6.72, "HISS": 7.67, "r²SCAN": 5.95}, "in_HSE06": {"net_spin_moment_mu_B": 0, "atoms": [{"atom": "Sn209", "bonds_angstrom": {"O190": 2.006, "O204": 2.043, "O196": 2.045}, "bond_angles_degrees": [88.7, 90.9, 96.3], "iao_charge": 1.05}], "new_bonds_angstrom": {"Si102–O191": 1.7, "O190–Sn209": 2.01, "O196–Sn209": 2.05, "O204–Sn209": 2.04}, "largest_move_of_a_host_atom_angstrom": {"within 5 Å": 1.64, "beyond": 1.53}, "included_correction_for_periodic_images_eV": 0.21, "near_atoms_angstrom": {"Sn209": [0.02, -0.25, 0.35], "O196": [-0.3, 1.53, -0.6], "O190": [1.69, -0.55, -0.72], "O204": [1.18, 0.5, 1.86], "Si104": [-0.98, 2.0, -1.95], "O191": [-0.86, -3.01, -0.49], "Si125": [-2.21, -2.35, 0.13], "Si99": [2.23, -1.29, -2.01], "Si134": [0.82, 1.73, 2.77], "O179": [-0.82, 1.87, 2.9], "O201": [-2.26, -2.09, 1.78], "Ge103": [-3.25, -0.82, -1.56], "Si96": [-2.03, 0.35, -3.24], "O144": [-2.16, 3.08, -1.56], "Ge91": [0.55, -2.6, -3.12], "O192": [1.37, 3.18, 2.27], "H109": [-1.32, -5.3, -0.55]}}, "change of HSE06's formation energy in a cell of twice the area, eV": 0.14, "higher_forms_without_the_electronic_search": {"r²SCAN": [{"eV_higher": 0.71, "net_spin_moment_mu_B": 0, "new_bonds_angstrom": {"O190–Sn209": 2.05, "O191–Sn209": 2.29, "O196–Sn209": 2.11, "O204–Sn209": 2.18}}]}}], "to_add_to_HSE06's_formation_energies_eV": {"with Si from amorphous SiO₂ that is in equilibrium with the element O": -8.58}, "agreement_of_the_functionals": {"formation_energies_of_one_sign": "3 of 3"}, "run_times": ["r²SCAN relaxation in our DFT code (208 atoms): 37 s on 16 vCPUs (AMD EPYC).", "search of the defect's forms with the learned potential PET-MAD, 2 runs (208 atoms): 244 to 366 s each on 16 vCPUs (AMD EPYC).", "r²SCAN single point with a search for lower states in our DFT code (208 atoms): 97 s on 16 vCPUs (AMD EPYC).", "r²SCAN rough single points on the proposed forms in our DFT code, 5 runs (208 atoms): 25 to 95 s each on 16 vCPUs (AMD EPYC, AMD EPYC 9755).", "r²SCAN relaxation in our DFT code, 21 runs (208 atoms): 11 to 19 s each on one H100.", "relaxations with a learned potential, and not DFT, 6 runs (208 atoms): 3 to 11 s each on one shared H100.", "r²SCAN single point with a search for lower states in our DFT code, 4 runs (208 atoms): 11 to 15 s each on one H100.", "HSE06 relaxation in our DFT code (208 atoms): 221 s on 16 vCPUs (AMD EPYC).", "HSE06 single point with a search for lower states in our DFT code, 6 runs (208 atoms): 30 to 118 s each on one H100.", "HSE06 relaxation in our DFT code, 7 runs (208 to 416 atoms): 15 to 77 s each on one H100.", "HISS single point with a search for lower states in our DFT code, 3 runs (208 atoms): 46 to 73 s each on one H100.", "HISS single point with a search for lower states in our DFT code (208 atoms): 58 s on one H200.", "TASK single point with a search for lower states in our DFT code, 3 runs (208 atoms): 11 to 18 s each on one H100.", "TASK single point with a search for lower states in our DFT code (208 atoms): 91 s on 16 vCPUs (AMD EPYC).", "HSE06 relaxation in our DFT code (416 atoms): 40 s on one H200."]}